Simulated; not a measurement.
{"formula": "C13H10BrN3O", "space_group": "P-1", "property": "relaxed structure and formation energy", "method": {"name": "r²SCAN+rVV10", "program": "dft", "known_error": "On molecular and organic crystals with hydrogen in our tests, none with a Hubbard U, it put 14 formation energies 0.1 eV per atom below their measured enthalpies, and made volumes 5% too small, on average. Its competing phases and elements may have used any of our builds. Put on one zero, their energies agreed within 0.13 meV per atom in nine of ten, but about one magnetic run in fifty ended in another state."}, "notes": ["The hull is built from a list of measured and predicted phases of these elements, in the same method. Most of those were relaxed by a learned potential and then loosely by DFT, which in a few left the potential's cell as it was.", "The formation energy leaves out zero-point energy, which matters with so much hydrogen, and in our tests those of compounds rich in N–H bonds lay 0.06 to 0.19 eV per atom below their measured enthalpies.", "The cohesive energy is relative to free atoms, and not to free molecules.", "An organic compound can lie far above the hull and still keep, since its bonds change only over high barriers.", "The groups are judged by their atoms' distances, and leave out bonds to metals.", "A label such as C1 counts that element's sites, in the structure's order.", "The formation energy is relative to graphite, H₂ molecules, O₂ molecules, N₂ molecules and solid Br₂.", "Our list of phases has no other structure of this formula, so none was compared.", "In a crystal of molecules, the gap in r²SCAN+rVV10 was typically 35 to 45% narrower than by G₀W₀ in our tests."], "structure": {"cell": {"a": 4.003, "b": 10.297, "c": 14.474, "alpha": 107.14, "beta": 90.78, "gamma": 98.67}, "sites": [["C", "2i", 0.0242, 0.4197, 0.3417], ["C", "2i", 0.0518, 0.7809, 0.6106], ["C", "2i", 0.1046, 0.354, 0.4088], ["C", "2i", 0.1719, 0.3083, 0.0151], ["C", "2i", 0.1989, 0.6471, 0.7386], ["C", "2i", 0.2468, 0.3611, 0.9385], ["C", "2i", 0.2329, 0.1771, 0.01], ["C", "2i", 0.2583, 0.9985, 0.6157], ["C", "2i", 0.2726, 0.84, 0.694], ["C", "2i", 0.3927, 0.2849, 0.858], ["C", "2i", 0.3765, 0.1004, 0.9291], ["C", "2i", 0.3672, 0.9264, 0.2316], ["C", "2i", 0.4622, 0.1548, 0.8535], ["H", "2i", 0.0892, 0.1269, 0.4983], ["H", "2i", 0.0632, 0.3684, 0.0786], ["H", "2i", 0.1975, 0.463, 0.9421], ["H", "2i", 0.1717, 0.1358, 0.0696], ["H", "2i", 0.2623, 0.5932, 0.7888], ["H", "2i", 0.1935, 0.9834, 0.2074], ["H", "2i", 0.2779, 0.4049, 0.4715], ["H", "2i", 0.2257, 0.8581, 0.2676], ["H", "2i", 0.4563, 0.327, 0.7989], ["H", "2i", 0.4259, -0.0019, 0.9243], ["O", "2i", 0.317, 0.1078, 0.5957], ["N", "2i", 0.0468, 0.8799, 0.5646], ["N", "2i", 0.3492, 0.7786, 0.7574], ["N", "2i", 0.3963, 0.973, 0.6953], ["Br", "2i", 0.2323, 0.6043, 0.3593]], "relaxed_in": "r²SCAN+rVV10", "before_relaxation": {"source": "a measured one from the Crystallography Open Database", "space_group": "P-1", "cell": {"a": 4.24, "b": 10.446, "c": 14.514, "alpha": 107.61, "beta": 90.63, "gamma": 99.78}, "sites": [["C", "2i", 0.0342, 0.4129, 0.341], ["C", "2i", 0.045, 0.7837, 0.6113], ["C", "2i", 0.1106, 0.3489, 0.4074], ["C", "2i", 0.1766, 0.3071, 0.0096], ["C", "2i", 0.1829, 0.6528, 0.7362], ["C", "2i", 0.2386, 0.3551, 0.932], ["C", "2i", 0.2474, 0.1844, 0.0076], ["C", "2i", 0.2491, 0.9986, 0.6148], ["C", "2i", 0.261, 0.8423, 0.692], ["C", "2i", 0.3773, 0.2797, 0.853], ["C", "2i", 0.3849, 0.1088, 0.9287], ["C", "2i", 0.3869, 0.925, 0.2338], ["C", "2i", 0.4545, 0.1565, 0.851], ["H", "2i", 0.0738, 0.1288, 0.4865], ["H", "2i", 0.0865, 0.3586, 0.0632], ["H", "2i", 0.187, 0.4385, 0.9327], ["H", "2i", 0.2029, 0.1513, 0.0596], ["H", "2i", 0.2269, 0.6048, 0.7779], ["H", "2i", 0.2385, 0.9711, 0.2104], ["H", "2i", 0.2563, 0.3927, 0.4605], ["H", "2i", 0.2638, 0.8629, 0.2637], ["H", "2i", 0.4188, 0.3126, 0.8008], ["H", "2i", 0.4313, 0.0245, 0.9278], ["O", "2i", 0.3058, 0.1062, 0.5953], ["N", "2i", 0.0415, 0.8819, 0.5653], ["N", "2i", 0.337, 0.7832, 0.7555], ["N", "2i", 0.385, 0.9739, 0.6932], ["Br", "2i", 0.2395, 0.5957, 0.3585]]}}, "values": {"formation_energy_eV_per_atom": -0.086, "energy_above_hull_meV_per_atom": 238, "cohesive_energy_eV_per_atom": 5.17, "band_gap_eV": 3.34, "gap_is_direct": false, "least_direct_gap_eV": 3.35, "density_g_per_cm3": 1.8, "volume_Å3_per_atom": 10.05, "magnetic_order": "none", "covalent_groups_of_non_metals_per_formula_unit": {"C13H10BrN3O": 1}, "dimensions_of_bonding": 0, "is_polar": false, "nearest_neighbours_Å": {"H–N": 1.03, "C–H": 1.08, "C–O": 1.23, "C–N": 1.31, "C–C": 1.38, "C–Br": 1.9}, "neighbours": {"C1": "2 C at 1.39 and 1.40 Å (122° apart) and 1 Br at 1.90 Å", "C2": "1 N at 1.37 Å and 2 C at 1.38 and 1.41 Å", "C3, C4, C6, C7, C10 and C11": "1 H at 1.08 Å and 2 C at 1.38 to 1.40 Å (C–C–C 115 to 120°)", "C5": "1 H at 1.08 Å, 1 N at 1.34 Å and 1 C at 1.39 Å (N–C–C 123°)", "C8": "1 O at 1.23 Å and 2 N at 1.38 Å", "C9": "2 N at 1.31 and 1.38 Å and 1 C at 1.41 Å", "C12": "2 H at 1.09 Å (109° apart), 1 N at 1.46 Å and 1 C at 1.51 Å (N–C–C 113°)", "C13": "3 C (2 at 1.39 and 1 at 1.51 Å)", "H1": "1 N at 1.03 Å, facing 1 O at 1.74 Å (N–H···O 170°)", "H2, H3, H4, H5, H6, H7, H8, H9 and H10": "1 C at 1.08 to 1.09 Å", "O": "1 C at 1.23 Å", "N1": "1 H at 1.03 Å and 2 C at 1.37 and 1.38 Å (C–N–C 110°)", "N2": "2 C at 1.31 and 1.34 Å (115° apart)", "N3": "3 C (2 at 1.38 and 1 at 1.46 Å)", "Br": "1 C at 1.90 Å"}, "lowest_mixture_of_other_formulas": [{"formula": "C", "share_of_atoms": 0.446}, {"formula": "NH4Br", "space_group": "P-43m", "share_of_atoms": 0.214, "formation_energy_eV_per_atom": -0.6, "structure_is_from": "the Materials Project"}, {"formula": "NH4CH2O2N", "space_group": "Ibam", "share_of_atoms": 0.196, "formation_energy_eV_per_atom": -0.731, "structure_is_from": "the Materials Project"}, {"formula": "NH3", "space_group": "P2_13", "share_of_atoms": 0.143, "formation_energy_eV_per_atom": -0.365, "structure_is_from": "the Materials Project"}], "energy_above_that_mixture_meV_per_atom": 238}, "measured": ["Measured at an unlisted temperature: a = 4.240 Å, b = 10.446 Å, c = 14.514 Å, α = 107.61°, β = 90.63° and γ = 99.78° (Acta Crystallographica E, 2013; COD 2237821). The relaxed volume is 6.6% smaller. In the measured cell, the relaxed fractional coordinates put every atom but H within 0.11 Å of its measured place, and every H within 0.29 Å. A measured place of H is often rough, above all where it was found with X-rays, which hardly see H and put it too near the atom that it is bonded to."], "notes_on_the_results": {"notes": ["DFT reaches this structure both by itself and after a learned potential has taken the relaxation's first steps. No distortion of lower symmetry was looked for, except any that an order of spins or orbitals brings, so the crystal may be unstable against one.", "Its volume ends 7% smaller than in the measured structure from which it began. The calculation leaves out thermal and zero-point expansion.", "The strongest bonds, judged by their lengths, form separate C₁₃H₁₀ON₃Br groups, and the shortest contact between those is H–O at 1.74 Å. Between atoms other than H it is O–N at 2.77 Å.", "No moments survive from a start with parallel spins.", "The band gap is indirect, from a point near k = (0.1, 0.17, 0.33) to the zone-boundary point k = (0, 0.5, 0). At their nearest, the two edges' k-points lie 0.26 Å⁻¹ apart. The least direct gap lies at a point near k = (0.07, 0.25, 0.25). Here k is in the reciprocal axes of the conventional cell."]}, "run_times": {"relaxation_and_ground_state": ["The learned potential PET-MAD, first guess at the structure, which DFT may not use (56 atoms): 51 s on 4 vCPUs (AMD EPYC).", "r²SCAN+rVV10 single point, 2 runs (56 atoms, 20 k-points, spin-polarised): 14 to 16 s each on 16 vCPUs (AMD EPYC).", "r²SCAN+rVV10 relaxation, 4 runs (56 atoms): from 13 s (24 k-points, 2 steps) to 35 s (20 k-points, 14 steps) on 16 vCPUs (AMD EPYC), summing to 97 s.", "r²SCAN+rVV10 single point with band energies, 2 runs (56 atoms, 24 k-points): 21 s (bands at 47 k-points) and 24 s (bands at 78 k-points) on 16 vCPUs (AMD EPYC).", "Together these used 49 vCPU-minutes."]}}